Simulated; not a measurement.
{"formula": "MgGa2", "space_group": "Cmmm", "property": "Bader charges", "method": {"name": "r²SCAN, with Bader's analysis of the density", "program": "our DFT code", "known_error": "In our tests on over 100 crystals, our DFT code's and VASP's mean charges of an element differed by 0.01 e in the median, and by about 0.3 e at most, in perchlorates, where our DFT code's match a calculation with all the electrons."}, "notes": ["Sites are numbered by element in the order of the structure's list, and are given only where an element's atoms differ by 0.05 e or more.", "A Bader charge is not an oxidation state: in a salt it's usually smaller, and in an alloy it also counts how the atoms share the space.", "Our own script averages the atoms' charges, and gives any maximum of the density on a bond between two like atoms of a non-metal or metalloid to those atoms.", "Electrons between the atoms, as in an electride, count as an atom's unless the density has a maximum there."], "values": {"mean_charges_e": {"Mg": 1.55, "Ga": -0.77}, "charges_of_unlike_sites_e": {"Ga1": -0.53, "Ga2": -0.57, "Ga3": -0.99}, "mean_basin_volumes_Å3": {"Mg": 6.5, "Ga": 23.8}}, "structure": {"cell": {"a": 4.13, "b": 12.656, "c": 4.143}, "sites": [["Mg", "4i", 0, 0.3403, 0], ["Ga", "2a", 0, 0, 0], ["Ga", "2c", 0.5, 0, 0.5], ["Ga", "4j", 0, 0.1711, 0.5]], "relaxed_in": "r²SCAN", "starting_structure": "a calculated one from the Alexandria database"}, "ground_state": {"method": "r²SCAN", "program": "our DFT code", "energy_above_hull_meV_per_atom": 83, "magnetic_order": "none"}, "notes_on_the_results": {"notes": ["The remaining notes are on the crystal's structure and ground state.", "The crystal's relaxation began in space group P2/m with 6 atoms in the primitive cell, and ended within 0.03 Å of the higher symmetry of space group Cmmm.", "The crystal lies 83 meV per atom above another structure of this formula, a measured one (COD 1523559) in space group P6_3/mmc."]}, "run_times": {"this_property": ["Our DFT code, r²SCAN single point with Bader charges (6 atoms, 768 k-points): 29 s on 4 vCPUs (Intel Xeon)."]}}